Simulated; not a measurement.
{"material": "P-6m2 MoP(10-10) on I4/m XeIF₇(001)", "family": "metals on semiconductors and insulators", "design": {"substrate": "XeIF7", "film": "MoP", "fit": 1}, "method": "One abrupt interface between two stoichiometric slabs in vacuum, at 0 K, with the film strained to the substrate. Indices are on the axes of each space group's standard setting. Each crystal was relaxed beforehand in r²SCAN+rVV10 in VASP. The learned potential PET-MAD ranked its faces and endings, and with D3 chose the arrangement, and but for magnetic metals and some other magnets set the film's thinning and inner displacements and each slab's far face, which DFT holds as they are. r²SCAN+rVV10 in our DFT code (PAW, 480 eV, dipole correction) relaxed up to 6 Å on each side of the interface, and the same atoms of each slab alone, for up to three pairs of endings. The values are those of the pair with the highest work of separation less the cost of its two cuts, which is the potential's less what the bare slabs gain in DFT. Band edges are those of the unstrained bulk crystals in HSE06, plus any spin–orbit shift from r²SCAN in VASP, lined up by the atoms' potentials in each slab's middle, and followed to the interface along any field there.", "check_against_measurements": {"summary": "The barriers were compared with published measurements on 249 pairs, whatever face was measured and with a pair's two barriers related by its measured gap, and were 0.45 eV off for electrons and 0.53 for holes (root mean square), with the largest misses on wide gaps. Their differences between two substrates under one metal beat predicting none, though for electrons only narrowly without the gaps of over 5 eV, but those between two metals on one substrate didn't: they were 0.44 eV off against 0.38, though 70% of those measured at 0.2 eV or more had the right sign. The works were compared with those of 62 pairs, mostly from liquid drops on ceramics or glass and then raised by 28% (the median by which the solid metals' calculated surface energies exceed their liquids' measured surface tensions), and were 0.76 J/m² too high on average, most of all on nitrides, SiC and diamond, and their differences were worse than predicting none (1.04 against 0.54 J/m²). The dipole is unchecked. Where two metals' barriers were calculated to differ by 0.65 eV or more, the measured difference was typically a third of that, so a ranking of metals is the calculation's, and may not hold in real contacts. The 25 electron barriers that were calculated at 0.6 eV or less, with 1.5 eV or more for holes, were 0.5 eV too low on average. About a fifth of the library was added after this comparison: most of its magnets, ordered alloys and semimetals, every crystal of over 24 atoms, and those with Pr, Nd or a noble gas. Eleven electron barriers with those metals, seven of them Cr's, were then 0.77 eV off, or 0.43 without Cr on BN, which was 2.2 eV too low. Three more were stopped unfinished.", "properties": {"electron barrier": {"bar": "missed, with an error in a change of substrate of 0.63 eV, against a bar of 0.40 and 1.31 for predicting no change", "least_change_taken_as_resolved": "0.65 eV"}, "hole barrier": {"bar": "missed, with an error in a change of substrate of 0.80 eV, against a bar of 0.40 and 1.71 for predicting no change", "least_change_taken_as_resolved": "0.8 eV"}}, "failed": {"a barrier's change between two metals on one substrate": "an error of 0.44 eV, against a bar of 0.40 and 0.38 for predicting no change", "work of separation": "an error in a change of 1.04 J/m², against a bar of 0.45 and 0.54 for predicting no change"}}, "known_limit": "Against measurements of liquid metals on crystals with a gap, this method's works of separation did worse than predicting no change. They are those of ideal, clean faces, and can be many times the measured ones, above all on diamond, SiC and nitrides. Our DFT code often warns that a k-mesh, which is shifted off Γ, lacks the crystal's symmetry. For 107 bulk crystals with that warning, the HSE06 gaps were within 0.1 eV of VASP's. Its effect on the slabs is untested.", "warnings": ["Nothing tests how far the two crystals would react in time, or whether this interface could be grown. Other faces, endings or oxygen contents can give very different values."], "caution": "Some of these results are doubtful; see the notes after them.", "substrate": {"formula": "XeIF7", "space_group": "I4/m", "lattice_lengths_A": [7.415, 7.415, 10.536], "face": "(001)", "cells_in_the_ending": 1, "outer_planes_before_relaxing": "F, F₄ at 1.5 Å, I at 1.8 Å", "on_the_relaxed_bare_face": "each element's outermost atom lies at a depth of 0.0 Å for F, 1.8 Å for I and 4.1 Å for Xe", "hse06_gap_eV": 4.69, "r2scan_rvv10_gap_without_spin_orbit_coupling_eV": 3.56, "spin_orbit_coupling_included": true, "bare_ionisation_energy_eV": 10.26, "bare_electron_affinity_eV": 5.57}, "film": {"formula": "MoP", "space_group": "P-6m2", "lattice_lengths_A": [3.229, 3.229, 3.18], "face": "(10-10)", "cells_in_the_ending": 1, "outer_planes_before_relaxing": "P, Mo at 0.9 Å, P at 2.8 Å", "on_the_relaxed_bare_face": "each element's outermost atom lies at a depth of 0.0 Å for P and 1.0 Å for Mo", "note": "The lattice lengths are the unstrained crystal's, and the bare levels the strained film's.", "bare_work_function_eV": 5.43}, "fit": "5 cells of MoP(10-10) on 1 of XeIF₇(001), with [2-423] along [100], in 55.0 Å² and 122 atoms; the film is strained by +4.3% and +2.7% in the plane and −2.2% along its normal", "values": {"electron_barrier_eV": 0.64, "hole_barrier_eV": 4.06, "work_of_separation_J_per_m2": 0.12, "shortest_distance_across_A": 3.16, "interface_dipole_eV": -0.78}, "standard_errors": {}, "definitions": {"electron_barrier_eV": "The substrate's conduction edge less the Fermi level.", "hole_barrier_eV": "The Fermi level less the substrate's valence edge.", "work_of_separation_J_per_m2": "The energy to part the interface into two relaxed slabs, with the film still strained.", "shortest_distance_across_A": "The shortest distance between an atom of the substrate and one of the film.", "interface_dipole_eV": "How far joining raises the film's levels against the substrate's, from where a common vacuum level puts them."}, "search": ["the learned potential PET-MAD, with D3's dispersion, relaxed 32 placings, and has a work of separation of 0.36 J/m² for this one", "XeIF₇ ends, before relaxing and in one cell of its face, in F, F₄ at 1.5 Å, I at 1.8 Å", "MoP ends, before relaxing and in one cell of its face, in P, Mo at 0.9 Å, P at 2.8 Å"], "other_endings": [], "bonding": "shortest distance across 3.16 Å (Mo–F, the film's atom first); contacts within 1.17 times their covalent radii and 0.7 Å of both atoms' shortest: none", "structure": {"cell_A": [[7.415, 0.0, 0.0], [0.0, 7.415, 0.0], [0.0, 0.0, 51.2]], "symbols": "F F F F F I Xe Xe F F F F F I F F F F F F F F I F Xe Xe F F F F F I F F F F F F F F I F Xe Xe F F F F F I F F F F F F F F I F Xe Xe F F F F I F F F F F Mo P Mo P Mo P Mo P Mo P Mo P Mo P Mo P Mo P Mo P Mo P Mo P Mo P Mo P Mo P Mo P Mo P Mo P Mo P Mo P Mo P Mo P Mo P Mo P Mo P", "substrate_atoms": 72, "positions_from_the_learned_potential_A": [[3.73, 3.7, 6.88], [1.91, 4.25, 8.44], [4.26, 5.51, 8.46], [5.54, 3.15, 8.45], [3.18, 1.88, 8.43], [3.72, 3.7, 8.74], [0.02, 3.71, 11.04], [3.72, 7.41, 11.05], [5.58, 4.51, 11.03], [1.89, 2.91, 11.03], [4.52, 1.86, 11.04], [2.92, 5.56, 11.02], [0.01, 7.41, 12.26], [3.71, 3.71, 13.24], [5.53, 3.22, 13.56], [3.23, 1.89, 13.55], [1.89, 4.19, 13.55], [4.19, 5.53, 13.56], [5.6, 0.48, 13.79], [0.47, 1.82, 13.8], [1.83, 6.95, 13.81], [6.93, 5.59, 13.8], [0.0, 0.0, 14.14], [3.71, 3.71, 15.1], [3.71, 0.0, 16.33], [0.0, 3.71, 16.33], [1.83, 0.79, 16.33], [5.59, 6.63, 16.33], [0.79, 5.59, 16.33], [6.63, 1.83, 16.33], [3.71, 3.71, 17.57], [0.0, 0.0, 18.53], [1.81, 6.94, 18.85], [6.94, 5.61, 18.85], [5.61, 0.48, 18.85], [0.48, 1.81, 18.85], [1.9, 4.19, 19.08], [4.19, 5.52, 19.08], [5.52, 3.23, 19.08], [3.23, 1.9, 19.08], [3.71, 3.71, 19.4], [0.0, 0.0, 20.37], [0.0, 3.71, 21.6], [3.71, 0.0, 21.6], [5.54, 4.5, 21.6], [1.88, 2.92, 21.6], [4.5, 1.88, 21.6], [2.92, 5.54, 21.6], [0.0, 0.0, 22.83], [3.71, 3.71, 23.79], [5.53, 3.23, 24.13], [3.22, 1.89, 24.13], [1.89, 4.19, 24.15], [4.18, 5.53, 24.15], [5.59, 0.48, 24.38], [0.48, 1.82, 24.38], [1.82, 6.94, 24.39], [6.93, 5.59, 24.38], [7.41, 7.41, 24.69], [3.71, 3.69, 25.68], [3.71, 0.01, 26.89], [7.41, 3.71, 26.88], [1.81, 0.77, 26.94], [5.6, 6.66, 26.92], [0.76, 5.6, 26.94], [6.65, 1.82, 26.92], [7.41, 0.0, 29.0], [1.72, 6.68, 29.41], [6.66, 5.68, 29.37], [5.66, 0.73, 29.38], [0.71, 1.74, 29.42], [7.38, 7.4, 30.93], [0.07, 0.03, 44.32], [0.81, 2.25, 43.73], [1.56, 0.78, 41.82], [2.3, 3.0, 40.94], [0.08, 0.03, 39.09], [0.83, 2.25, 38.19], [1.57, 0.78, 36.36], [2.31, 3.0, 35.46], [3.03, 1.5, 33.68], [0.75, 2.4, 32.68], [4.52, 5.96, 44.32], [5.26, 0.77, 43.73], [6.01, 6.71, 41.82], [6.75, 1.52, 40.94], [4.53, 5.96, 39.09], [5.28, 0.77, 38.19], [6.02, 6.7, 36.36], [6.77, 1.5, 35.5], [0.14, 0.08, 33.7], [5.26, 0.72, 33.09], [1.55, 4.48, 44.32], [2.29, 6.7, 43.73], [3.04, 5.22, 41.82], [3.79, 0.03, 40.94], [1.57, 4.48, 39.09], [2.31, 6.7, 38.19], [3.05, 5.21, 36.37], [3.78, 0.03, 35.48], [4.51, 5.91, 33.71], [2.36, 6.71, 32.69], [6.0, 2.99, 44.32], [6.74, 5.22, 43.73], [0.08, 3.74, 41.82], [0.82, 5.96, 40.94], [6.02, 3.0, 39.09], [6.76, 5.22, 38.19], [0.09, 3.75, 36.36], [0.83, 5.97, 35.47], [1.6, 4.51, 33.68], [6.76, 5.25, 33.09], [3.04, 1.51, 44.32], [3.78, 3.74, 43.73], [4.53, 2.26, 41.82], [5.27, 4.48, 40.94], [3.05, 1.51, 39.09], [3.79, 3.74, 38.19], [4.53, 2.24, 36.37], [5.27, 4.47, 35.51], [6.03, 2.98, 33.73], [3.91, 3.63, 32.63]], "relaxed_positions_A": [[3.73, 3.7, 6.88], [1.91, 4.25, 8.44], [4.26, 5.51, 8.46], [5.54, 3.15, 8.45], [3.18, 1.88, 8.43], [3.72, 3.7, 8.74], [0.02, 3.71, 11.04], [3.72, 7.41, 11.05], [5.58, 4.51, 11.03], [1.89, 2.91, 11.03], [4.52, 1.86, 11.04], [2.92, 5.56, 11.02], [0.01, 7.41, 12.26], [3.71, 3.71, 13.24], [5.53, 3.22, 13.56], [3.23, 1.89, 13.55], [1.89, 4.19, 13.55], [4.19, 5.53, 13.56], [5.6, 0.48, 13.79], [0.47, 1.82, 13.8], [1.83, 6.95, 13.81], [6.93, 5.59, 13.8], [0.0, 0.0, 14.14], [3.71, 3.71, 15.1], [3.71, 0.0, 16.33], [0.0, 3.71, 16.33], [1.83, 0.79, 16.33], [5.59, 6.63, 16.33], [0.79, 5.59, 16.33], [6.63, 1.83, 16.33], [3.71, 3.71, 17.57], [0.0, 0.0, 18.53], [1.81, 6.94, 18.85], [6.94, 5.61, 18.85], [5.61, 0.48, 18.85], [0.48, 1.81, 18.85], [1.9, 4.19, 19.08], [4.19, 5.52, 19.08], [5.52, 3.23, 19.08], [3.23, 1.9, 19.08], [3.71, 3.71, 19.4], [0.0, 0.0, 20.37], [0.0, 3.71, 21.6], [3.71, 0.0, 21.6], [5.54, 4.5, 21.6], [1.88, 2.92, 21.6], [4.5, 1.88, 21.6], [2.92, 5.54, 21.6], [0.0, 0.0, 22.83], [3.71, 3.71, 23.79], [5.52, 3.23, 24.13], [3.23, 1.9, 24.13], [1.9, 4.19, 24.13], [4.19, 5.52, 24.13], [5.61, 0.48, 24.34], [0.48, 1.81, 24.34], [1.81, 6.92, 24.34], [6.93, 5.6, 24.35], [7.41, 7.41, 24.68], [3.71, 3.71, 25.65], [3.72, -0.0, 26.83], [7.42, 3.72, 26.84], [1.84, 0.77, 26.83], [5.61, 6.63, 26.84], [0.79, 5.6, 26.84], [6.65, 1.83, 26.84], [7.44, 0.01, 28.99], [1.77, 6.73, 29.31], [6.74, 5.68, 29.32], [5.69, 0.7, 29.32], [0.71, 1.75, 29.31], [7.45, 7.42, 30.84], [0.05, 0.02, 44.61], [0.79, 2.24, 44.03], [1.54, 0.77, 42.12], [2.28, 2.99, 41.24], [0.06, 0.02, 39.39], [0.81, 2.25, 38.49], [1.55, 0.76, 36.65], [2.29, 2.99, 35.78], [3.03, 1.51, 33.99], [0.81, 2.26, 33.03], [4.5, 5.95, 44.61], [5.24, 0.76, 44.03], [5.99, 6.7, 42.12], [6.73, 1.51, 41.24], [4.51, 5.96, 39.39], [5.26, 0.76, 38.49], [6.0, 6.7, 36.65], [6.74, 1.5, 35.78], [0.06, 0.02, 33.99], [5.24, 0.77, 33.02], [1.53, 4.47, 44.61], [2.28, 6.69, 44.03], [3.03, 5.22, 42.12], [3.77, 0.02, 41.24], [1.55, 4.47, 39.39], [2.29, 6.7, 38.49], [3.03, 5.21, 36.66], [3.77, 0.02, 35.77], [4.52, 5.95, 33.99], [2.3, 6.69, 33.03], [5.98, 2.99, 44.61], [6.72, 5.21, 44.03], [0.06, 3.73, 42.12], [0.8, 5.96, 41.24], [6.0, 2.99, 39.39], [6.74, 5.21, 38.49], [0.06, 3.73, 36.65], [0.8, 5.96, 35.78], [1.55, 4.48, 34.0], [6.74, 5.19, 33.02], [3.02, 1.5, 44.61], [3.76, 3.73, 44.03], [4.51, 2.25, 42.12], [5.25, 4.47, 41.24], [3.03, 1.51, 39.39], [3.77, 3.73, 38.49], [4.51, 2.25, 36.66], [5.25, 4.47, 35.78], [5.99, 2.98, 34.0], [3.77, 3.73, 33.0]], "largest_force_eV_per_A": 0.067}, "notes_on_the_results": {"warnings": ["XeIF₇ relaxed to a volume 10% under that of the measured structure from which it started.", "This crystal is an adduct of XeF₂ and IF₅ molecules."]}, "run_times": ["structure search with the learned potential PET-MAD and D3 (122 atoms): 372 s on 16 vCPUs (Intel Xeon).", "r²SCAN+rVV10 potentials and edges of a bulk crystal in our DFT code (18 atoms): 9 s on 16 vCPUs (AMD EPYC).", "HSE06 band edges of a bulk crystal in our DFT code (18 atoms): 17 s on 16 vCPUs (AMD EPYC).", "r²SCAN+rVV10 relaxation of a slab in our DFT code, 3 runs (50 to 122 atoms): 108 to 2,225 s each on 16 vCPUs (Intel Xeon).", "r²SCAN+rVV10 single point of a slab in our DFT code, 3 runs (50 to 122 atoms): 73 to 282 s each on 16 vCPUs (Intel Xeon)."]}